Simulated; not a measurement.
{"formula": "Sr3GeO5", "space_group": "P4/ncc", "property": "point defect", "of": {"defect": "C on O's site", "site": ["O", "16g", 0.0755, 0.663, 0.4023]}, "method": {"name": "HSE06 supercell at one k-point, with the atoms held where r²SCAN left them after a search in PBEsol, and corrected for its size", "program": "VASP 6.6.1, with our DFT code for the band gap and the permittivities, and pydefect 0.10.1 for the correction"}, "notes": ["The remaining notes are on the crystal's structure and ground state.", "The gap in r²SCAN is typically 20 to 30% too narrow, by our tests."], "caution": "Some of these results are doubtful; see the notes after them.", "structure": {"origin_choice": 2, "cell": {"a": 7.074, "c": 11.116}, "sites": [["Sr", "4c", 0.25, 0.25, 0.0114], ["Sr", "8f", 0.0558, 0.9442, 0.25], ["Ge", "4b", 0.75, 0.25, 0], ["O", "4c", 0.25, 0.25, 0.2921], ["O", "16g", 0.0755, 0.663, 0.4023]], "relaxed_in": "r²SCAN", "starting_structure": "a calculated one from the Alexandria database"}, "values": {"host_band_gap_eV": 4.62, "stable_charges": null, "transition_levels": [{"charges": "+4/+2", "above_valence_band_eV": 1.92, "below_conduction_band_eV": 2.7}, {"charges": "+2/+1", "above_valence_band_eV": 1.94, "below_conduction_band_eV": 2.68}, {"charges": "+1/-1", "above_valence_band_eV": null, "below_conduction_band_eV": null}, {"charges": "-1/-2", "above_valence_band_eV": 3.29, "below_conduction_band_eV": 1.33}]}, "ground_state": {"method": "r²SCAN", "program": "our DFT code", "energy_above_hull_meV_per_atom": 6, "magnetic_order": "none"}, "notes_on_the_results": {"notes": ["Charges from +4 to −2 were calculated, in a supercell of 72 atoms whose images lie 10.0 Å apart. There, at one mean-value k-point, away from Γ, VASP relaxed 26 defect structures with PBEsol, and then, with r²SCAN, the best at each charge that the defect held. A relaxation stops, often at its first step in the second functional, once it is predicted to gain under 4 meV more in the first or 8 meV in the second, and that gain is counted. One that runs out of steps may have up to 50 meV left. The size correction (after Kumagai and Oba) uses a static permittivity of 11.0 to 14.0 by axis. Of two sites it is on the one that is lowest at a charge of −2, by 2.88 eV in PBEsol. Its other charges were started only there, and on another site its levels may differ.", "VASP then ran HSE06 on seven of the defect's structures and on the perfect cell, with the atoms held. Those are the states that were stable in r²SCAN or might become so, and the hybrid hasn't tested any other charge. The valence-band top is the perfect cell's highest level, moved by r²SCAN's step from its k-point to the true top, and the gap of 4.6 eV is HSE06's by our DFT code.", "The study in r²SCAN has these doubts. The closed shell at a charge of 0 came out unstable beside a stable open one, from whose structure it wasn't started. So a lower form or spin of it may have been missed, and its energy and levels aren't settled. The hybrid ran only on its structures, so a level beside a charge of 0 isn't settled here either.", "As the Fermi level rises through the gap, the defect's charge seems to go from +4 to +2, then +1, then −1, then −2. (+4/+2) lies 1.92 eV above the valence-band top and 2.70 eV below the conduction-band bottom. It takes more than one electron at once (negative U), and there the charge +3 lies 0.19 eV higher. (+2/+1) lies 1.94 eV above the valence-band top and 2.68 eV below the conduction-band bottom. (+1/−1) isn't settled, and came out 2.90 eV above the valence-band top and 1.72 eV below the conduction-band bottom. It takes more than one electron at once (negative U), and there the charge 0 lies 0.46 eV higher. (−1/−2) lies 3.29 eV above the valence-band top and 1.33 eV below the conduction-band bottom.", "Counting from the valence-band top, the study from r²SCAN's energies, in the same gap, has (+4/+2) at 1.71 eV; (+2/+1) at 1.90 eV; (+1/−1) at 2.80 eV; (−1/−2) at 3.32 eV. Not all of that study's levels are settled.", "At a charge of −2, it has 1 Ge at 1.82 Å and 3 Sr at 2.44 to 2.76 Å, where O had 1 Ge at 1.76 Å and 3 Sr at 2.47 to 2.62 Å, and lies 0.3 Å off the site. At a charge of −1, with one unpaired electron and 73% of the atoms' spin on one C, it has 1 Ge at 1.86 Å and 3 Sr at 2.52 to 2.78 Å, where O had 1 Ge at 1.76 Å and 3 Sr at 2.47 to 2.62 Å, and lies 0.3 Å off the site. At a charge of +1, with one unpaired electron and 82% of the atoms' spin on one C and one O, it has 1 O at 1.38 Å, 1 Ge at 1.95 Å and 1 Sr at 2.52 Å, where O had 1 Ge at 1.76 Å and 3 Sr at 2.47 to 2.62 Å (of which 2 Sr are now 2.81 to 2.87 Å away), and lies 0.4 Å off the site, and one O atom has moved 1.7 Å towards the defect's site. At a charge of +2, it has 1 O at 1.27 Å and 1 Sr at 2.59 Å, where O had 1 Ge at 1.76 Å and 3 Sr at 2.47 to 2.62 Å (of which 2 Sr are now 2.84 to 3.08 Å away and 1 Ge is now 2.04 Å away), and lies 0.5 Å off the site, and one O atom has moved 1.7 Å towards the defect's site. At a charge of +4, it has 2 O at 1.28 Å, where O had 1 Ge at 1.76 Å and 3 Sr at 2.47 to 2.62 Å (of which 3 Sr are now 2.88 to 3.83 Å away and 1 Ge is now 1.96 Å away), and lies 1.0 Å off the site, and one O atom has moved 2.1 Å towards the defect's site.", "At a charge of +4, HSE06 leaves a force of 1.0 eV/Å, net of any in the perfect cell, on an atom, so that state might gain up to some tenths of an eV by relaxing.", "No charge more positive than +4 was calculated, though it may reach one, so a level may be missing. Only the nearest neighbours are listed, so longer bonds may be left out.", "HSE06 often makes so wide a gap too narrow, by a few tenths of an eV or, in the widest, by over 2 eV, so levels may lie further from one edge or both than is given, and one just inside the true gap may be missed."], "on_the_method": {"known_error": "Only two deep acceptors' levels were checked, which were 0.06 and 0.13 eV deeper than measured."}}, "run_times": {"this_property": ["Our DFT code, r²SCAN single point (36 atoms, 16 k-points): 12 s on 4 vCPUs (Intel Xeon).", "Our DFT code, HSE06 single point with band energies (36 atoms, 18 k-points, bands at 1 k-point): 2.5 min on 16 vCPUs (Intel Xeon).", "Our DFT code, r²SCAN single point with band energies (36 atoms, 32 k-points, bands at 4 k-points): 21 s on 4 vCPUs (Intel Xeon).", "Our DFT code, r²SCAN DFPT Γ-point phonons, permittivity and Born charges with their ground state (36 atoms, 16 k-points, further k-points of its own for the field's response): 1.8 min on 16 vCPUs (AMD EPYC).", "pydefect, finite-size charge corrections, 32 runs: 2 to 3 s each on 4 vCPUs, summing to 83 s.", "Its runs, timed or not, include those on the perfect crystal, and the semilocal search for the defect's structures."]}}